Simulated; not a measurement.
{"formula": "Cs2AgF3", "space_group": "C2/c", "property": "relaxed structure and formation energy", "method": {"name": "r²SCAN", "program": "dft", "known_error": "On oxides and halides in our tests, it missed measured formation enthalpies by 0.07 eV per atom and volumes by 1% on average. Its competing phases and elements may have used any of our builds. Put on one zero, their energies agreed within 0.13 meV per atom in nine of ten, but about one magnetic run in fifty ended in another state."}, "notes": ["The hull is built from a list of measured and predicted phases of these elements, in the same method. Most of those were relaxed by a learned potential and then loosely by DFT, which in a few left the potential's cell as it was.", "In our tests the cohesive energies of 22 transition metals missed by 0.4 eV per atom on average, and a compound carries its elements' errors in proportion.", "A label such as F1 counts that element's sites, in the structure's order.", "The formation energy is relative to bcc Cs, fcc Ag and F₂ molecules.", "r²SCAN puts Cu's and Ag's filled d levels too high, so such a compound's gap is typically 1 to 2 eV too narrow, and can close."], "caution": "Some of these results are doubtful; see the notes after them.", "values": {"formation_energy_eV_per_atom": -2.264, "energy_above_hull_meV_per_atom": 50, "cohesive_energy_eV_per_atom": 3.41, "band_gap_eV": 3.1, "gap_is_direct": true, "least_direct_gap_eV": 3.1, "density_g_per_cm3": 4.85, "volume_Å3_per_atom": 24.56, "magnetic_order": "none", "dimensions_of_bonding": 3, "is_polar": false, "nearest_neighbours_Å": {"Ag–F": 2.15, "Cs–F": 2.91}, "neighbours": {"Cs": "6 F at 2.91 to 3.07 Å", "Ag": "3 F (2 at 2.15 and 1 at 2.36 Å) [AgF₃, flat, with angles of 104 and 152°]", "F1": "1 Ag at 2.36 Å and 4 Cs (2 at 2.93 and 2 at 3.03 Å)", "F2": "1 Ag at 2.15 Å and 4 Cs at 2.91 to 3.07 Å"}, "shortest_distances_of_other_pairs_Å": {"Cs–Ag": 3.6, "Ag–Ag": 3.61}, "lowest_mixture_of_other_formulas": [{"formula": "CsF", "space_group": "Fm-3m", "share_of_atoms": 0.444, "formation_energy_eV_per_atom": -2.856, "structure_is_from": "the Materials Project"}, {"formula": "Cs2AgF4", "space_group": "Cmce", "share_of_atoms": 0.389, "formation_energy_eV_per_atom": -2.323, "structure_is_from": "the Materials Project"}, {"formula": "Ag2F", "space_group": "P-3m1", "share_of_atoms": 0.167, "formation_energy_eV_per_atom": -0.847, "structure_is_from": "the Materials Project"}], "energy_above_that_mixture_meV_per_atom": 50}, "structure": {"cell": {"a": 12.122, "b": 7.333, "c": 7.01, "beta": 108.95}, "sites": [["Cs", "8f", 0.1562, 0.161, 0.1828], ["Ag", "4e", 0, 0.5597, 0.25], ["F", "4e", 0, 0.881, 0.25], ["F", "8f", 0.1668, 0.4875, 0.4631]], "relaxed_in": "r²SCAN", "before_relaxation": {"source": "a calculated one from the Alexandria database", "space_group": "C2/c", "cell": {"a": 12.754, "b": 7.374, "c": 7.33, "beta": 112.55}, "sites": [["Cs", "8f", 0.1562, 0.1562, 0.1821], ["Ag", "4e", 0, 0.5599, 0.25], ["F", "4e", 0, 0.8907, 0.25], ["F", "8f", 0.1717, 0.496, 0.4472]]}}, "notes_on_the_results": {"notes": ["DFT reaches this structure both by itself and after a learned potential has taken the relaxation's first steps. No distortion of lower symmetry was looked for, except any that an order of spins or orbitals brings, so the crystal may be unstable against one.", "Learned potentials relaxed some other structures of this formula and put them higher, and DFT didn't calculate them, so one may still be lower.", "No moments survive from a start with parallel spins.", "The band gap is direct, at Γ. The valence bands are as high at a point near k = (0.44, 0, 0), to within 0.01 eV. Here k is in the reciprocal axes of the conventional cell."]}, "run_times": {"relaxation_and_ground_state": ["The learned potential PET-MAD, first guess at the structure, which DFT may not use (12 atoms): 12 s on 4 vCPUs (Intel Xeon).", "r²SCAN single point, 3 runs (12 atoms): from 20 s (30 k-points, spin-polarised) to 29 s (144 k-points) on 4 vCPUs (Intel Xeon), summing to 70 s.", "r²SCAN relaxation, 3 runs (12 atoms): from 12 s (24 k-points, 2 steps) to 42 s (30 k-points, 8 steps) on 4 vCPUs (Intel Xeon), summing to 88 s.", "r²SCAN relaxation (12 atoms, 48 k-points, 2 steps): 4 s on 16 vCPUs (Intel Xeon).", "r²SCAN single point with band energies (12 atoms, 48 k-points, bands at 76 k-points): 9 s on 16 vCPUs (Intel Xeon).", "r²SCAN single point with band energies (12 atoms, 48 k-points, bands at 16 k-points): 12 s on 4 vCPUs (Intel Xeon).", "Together these used 16 vCPU-minutes."]}}